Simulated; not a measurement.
{"formula": "Zn4B6O12Te", "space_group": "I-43m", "property": "Pockels effect", "method": {"name": "r²SCAN perturbation theory for χ⁽²⁾, the Raman tensors, the Born charges and the vibrations at Γ, in a clamped cell at 0 K and at low optical frequency", "program": "The DFT code, with our own scripts for combining those by Veithen, Gonze and Ghosez's formula", "known_error": "In our tests on ten bulk crystals with gaps over 1.5 eV in r²SCAN, a main entry was typically 16% from the measured one and 0.6 to 1.3 times it, but three or four times off against films of AlN and GaN, and other entries were rougher."}, "notes": ["r is in Voigt's notation, with x, y and z along a, b and c. Symmetry gives the entries that aren't listed, and all change sign in the inverted crystal.", "Each largest value is over all polarisations of the light and directions of the field. The field's sense, which isn't given, is the one that makes r positive, and its parts' signs follow that.", "A field E changes the refractive index n by −n³rE/2.", "A direction in square brackets is a lattice vector's.", "r²SCAN can make the gap of an oxide of Zn far too narrow and the electrons' response too large, as in our tests it made ZnO's d₃₃ three times what Zu et al. (arXiv:2304.14532) measured.", "The values leave out spin–orbit coupling.", "The remaining notes are on the crystal's structure and ground state.", "The gap in r²SCAN is typically 20 to 30% too narrow, by our tests.", "With spin–orbit coupling a gap in r²SCAN is usually too narrow, so it needn't be nearer the real one than the gap without."], "structure": {"cell": {"a": 7.751}, "sites": [["Zn", "8c", 0.1872, 0.1872, 0.1872], ["B", "12d", 0.25, 0.5, 0], ["O", "24g", 0.145, 0.145, 0.4334], ["Te", "2a", 0, 0, 0]], "relaxed_in": "r²SCAN", "starting_structure": "a guess, made by putting other elements into another crystal's structure, and relaxing or resizing it with learned potentials"}, "values": {"largest_r_pm_per_V": 0.28, "largest_n3r_pm_per_V": 1.87, "largest_n3r_over_the_permittivity_along_the_field_pm_per_V": 0.23, "of_the_largest_r": {"light_polarised": "along [111]", "field": "along [111]", "electrons_part_pm_per_V": -0.34, "ions_part_pm_per_V": 0.63, "clamped_permittivity_along_the_field": 8.13, "vibrations_that_give_most": [{"frequency_cm-1": 181, "part_pm_per_V": 0.63, "kinetic_energy": "68% on O and 26% on Zn"}]}, "r_pm_per_V": {"r41": 0.25}, "electrons_parts_pm_per_V": {"r41": -0.3}, "ions_parts_pm_per_V": {"r41": 0.54}, "refractive_index": 1.872}, "ground_state": {"method": "r²SCAN", "program": "dft", "energy_above_hull_meV_per_atom": 1, "magnetic_order": "none"}, "notes_on_the_results": {"notes": ["The electrons' response keeps r²SCAN's own gap, which is about 5.1 eV on its k-mesh, though a mesh can miss the band edges. The cell is clamped, as above its acoustic resonances, so the part that a piezoelectric strain adds is left out.", "The product n³r is largest for about the same light and field as r.", "The ratio of n³r to the clamped permittivity along the field is largest for about the same light and field as r."]}, "run_times": {"this_property": ["r²SCAN DFPT Raman tensors and χ⁽²⁾ with their ground state (23 atoms, 3×3×3 k-mesh, further k-points of its own for the field's response): 42 s on 16 vCPUs (Intel Xeon).", "r²SCAN DFPT Γ-point phonons, permittivity and Born charges with their ground state (23 atoms, 4×4×4 k-mesh, further k-points of its own for the field's response): 59 s on 16 vCPUs (Intel Xeon).", "Together these used 27 vCPU-minutes."]}}